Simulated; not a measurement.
{"formula": "Pb2ZrTiO6", "space_group": "R3m", "property": "point defect", "of": {"defect": "Cu on Ti's site"}, "method": {"name": "r²SCAN supercell at one k-point, searched from several starting structures in PBEsol, corrected for its size, and set against HSE06's band edges, with the energies of the states that are stable or nearly so from a larger supercell of 130 atoms", "program": "VASP 6.6.1, with our DFT code for the band edges and the permittivity, and pydefect 0.10.1 for the correction", "known_error": "Twenty-nine levels of Ti to Cu, nearly all in tetrahedral semiconductors, were 0.2 eV from measured ones on average, but both in gaps of over 3.5 eV were 0.8 too high; formation energies were 0.5 eV off for Schottky and Frenkel pairs, nearly all in halides, and a like calculation of neutral oxygen vacancies was 0.8 eV off; those tests had no larger supercell. This method failed a later check on 3d metals on a host atom's site, though it would have passed without the cases in Ge. It missed 8 of 35 measured levels, and we allowed at most a fifth. With each missed one put at a band edge, it was off by 19% of the gap on average, and a guess of mid-gap by 23%. That leaves out 10 more, which it hadn't been run for. Of the 19 in hosts other than Ge it missed 1, and was off by 10%, against that guess's 24%."}, "notes": ["Charges from +1 to −3 were calculated, in a supercell of 60 atoms whose images lie 10.0 Å apart. There, at one mean-value k-point, away from Γ, VASP relaxed 30 defect structures with PBEsol, and then, with r²SCAN, the best at each charge that the defect held. A relaxation stops, often at its first step in the second functional, once it is predicted to gain under 4 meV more in the first or 8 meV in the second, and that gain is counted. One that runs out of steps may have up to 50 meV left. The size correction (after Kumagai and Oba) uses a static permittivity of 30 to 171 by axis.", "Where Cu has a partly filled d or f shell, its levels are less sure, since r²SCAN misplaces such a shell.", "Each charge's spin was chosen at a k-point that splits degenerate levels, and in PBEsol unless another came close there, so a higher one may be the true one. Only the nearest neighbours are listed, so longer bonds may be left out. In such a compound of Pb and Ti, HSE06's gap may be too wide as well as too narrow, and the levels' depths err with it. The edges' error also passes into the formation energies of charged states, and of those with a shallow or localised carrier.", "The remaining notes are on the crystal's structure and ground state.", "In a wide-gap oxide of Ti, V, Nb, Ta, Mo or W, the gap in r²SCAN is typically 0 to 15% below the measured edge of absorption, by our tests."], "caution": "Some of these results are doubtful; see the notes after them.", "structure": {"cell": {"a": 5.735, "c": 14.245}, "sites": [["Pb", "3a", 0, 0, 0], ["Pb", "3a", 0, 0, 0.4975], ["Zr", "3a", 0, 0, 0.7296], ["Ti", "3a", 0, 0, 0.2297], ["O", "9b", 0.1667, 0.8333, 0.2936], ["O", "9b", 0.1768, 0.8232, 0.7987]], "relaxed_in": "r²SCAN", "starting_structure": "a calculated one from the Materials Project"}, "values": {"host_band_gap_eV": 3.88, "stable_charges": null, "transition_levels": [{"charges": "0/-1", "above_valence_band_eV": null, "below_conduction_band_eV": null}, {"charges": "-1/-2", "above_valence_band_eV": 1.48, "below_conduction_band_eV": 2.4}, {"charges": "-2/-3", "above_valence_band_eV": 2.55, "below_conduction_band_eV": 1.33}], "formation_energy_with_fermi_level_at_valence_band_top_eV": {"0": null, "-1": 2.91, "-2": 4.39, "-3": 6.94}, "formation_energy_with_fermi_level_in_mid_gap_eV": 0.51, "growth_for_these_energies": {"favours_the_defect": "most", "chemical_potentials_from_elements_at_0_K_eV": {"Cu": -0.44, "Ti": -8.03}, "in_equilibrium_with": ["the phases into which the crystal would decompose, in its place", "O₂ gas at 1000 K and 1 bar", "solid PbO from the Materials Project", "solid PbTiO₃ from the Materials Project", "solid CuO from the Materials Project"]}, "unpaired_electrons": {"-1": 2, "-2": 1, "-3": 0}, "capture_of_a_carrier": {"charge_before": -1, "captures": "electron", "zero_phonon_line_eV": 2.4, "relaxation_energy_eV": 0.88, "mean_phonon_energy_meV": 64, "huang_rhys_factor": null, "classical_barrier_to_nonradiative_capture_eV": 0.66, "emission_peak_if_radiative_eV": 1.52, "emission_width_at_300_K_eV": 0.61}}, "ground_state": {"method": "r²SCAN", "program": "our DFT code", "energy_above_hull_meV_per_atom": 31, "magnetic_order": "none"}, "notes_on_the_results": {"notes": ["Aligned by the mean electrostatic potential, HSE06's valence-band top lies 0.43 eV below r²SCAN's, and its conduction-band bottom 0.46 eV above r²SCAN's, whose gap is 2.99 eV with the supercell's settings. These values leave out spin–orbit coupling, which narrows the ground state's gap by 0.04 eV. Unless it is said below, a deep level stays put while those edges move, so its depth changes by that edge's shift.", "With r²SCAN, VASP also relaxed the states that are stable or nearly so in a larger supercell, of 130 atoms whose images lie 12.8 Å apart, and corrected them likewise. That changed their energies by +0.03 eV at +1, −0.07 eV at 0, −0.01 eV at −1, +0.02 eV at −2 and −0.02 eV at −3. The results include those changes, while the structures, the relaxation that follows a capture and any other state's energy are the first cell's. Counting from the valence-band top, the first cell alone gave (+1/−1) unsettled at 0.18 eV; (−1/−2) at 1.44 eV; (−2/−3) at 2.59 eV.", "The level (0/−1) isn't given: a further hole may well be held like the one before it, but this method can't show how deeply. Whatever that state's energy, the charges +1 and −1 cross 0.16 eV above the valence-band top and 3.72 eV below the conduction-band bottom, so the acceptor level is at least that deep.", "At a charge of −3, it has 2 O at 1.84 Å, where Ti had 6 O at 1.89 to 2.09 Å (of which 4 O are now 2.29 to 3.01 Å away), and lies 0.9 Å off the site. At a charge of −2, with one unpaired electron and 70% of the atoms' spin on one Cu, it has 6 O at 1.97 to 2.22 Å, where Ti had 6 O at 1.89 to 2.09 Å. At a charge of −1, with two unpaired electrons and 50% of the atoms' spin on one Cu, it has 6 O at 1.99 to 2.04 Å, where Ti had 6 O at 1.89 to 2.09 Å. At a charge of +1, with two unpaired electrons and 49% of the atoms' spin on one Cu, it has 6 O at 1.92 to 2.00 Å, where Ti had 6 O at 1.89 to 2.09 Å, and lies 0.3 Å off the site, and one O atom has moved 1.3 Å off its site, and two O have formed a bond of 1.47 Å.", "These energies put the crystal 31 meV per atom above its competing phases of other formulas, so it is taken as level with them, which narrows the chemical potentials' range or fixes them.", "At a charge of −1 the defect can capture an electron from the conduction-band bottom, which frees 2.40 eV. The atoms then move, by 7.9 amu^½ Å in mass-weighted distance, and give 0.88 eV to phonons, so the emission peaks at 1.52 eV. Of that relaxation, 0.31 eV is the correction for the cell's size, mostly for the ions' polarisation beyond it. The motion and its forces are only those within the cell. By the forces that set off that motion, the phonons' mean energy is 64 meV, and so the Huang–Rhys factor is 14. That makes the band 0.56 eV wide at half its height in the cold, and 0.61 eV at 300 K. The two states' parabolas cross 0.66 eV up, which is the classical barrier to capture without light. Any error in HSE06's gap passes into these energies. Stiff modes rule the phonons' mean energy, and far softer ones the atoms' motion, so that Huang–Rhys factor can't be trusted. This isn't the light of a transition within Cu's own d or f shells, which wasn't calculated. The electron is taken from its band's edge, though by this method it first traps itself in this crystal, by 0.39 eV, which would lower the zero-phonon line by as much. In our tests in GaN, this method's emission peaks were 0.15 to 0.9 eV too low.", "These further numbers aren't settled. By r²SCAN's own states, at +1, 0, −1, −2 and −3, (0/−1) lies 0.11 eV inside the valence band. A carrier in a wide orbital is counted from its band edge there, and moves with it from r²SCAN to HSE06. The energy of so spread a hole depends on the cell. At its one k-point, the perfect crystal's highest filled level lies 0.29 eV below the valence-band top.", "Whether a charge more positive than 0 is stable isn't known, since that turns on an energy that this method can't give.", "These numbers aren't settled, and are only for information. The charges that came out stable are +1, −1, −2 and −3. With the Fermi level at the valence-band top, the formation energy came out at 2.59 eV at a charge of +1 and 2.91 eV or less at 0. A bound isn't a run's energy, but that of the next charge with a weakly bound carrier added. Counted from the valence-band top, the runs put the level (+1/−1) at 0.16 eV.", "O₂ is taken as no richer than at 1000 K and 1 bar, and all else is at 0 K. With the Fermi level less than 1.69 eV below the conduction-band bottom its energy is below zero, so it would form until it had pushed the Fermi level back.", "The functionals HSE06 and DD-RSH-CAM agree that this defect can turn positive (a donor level) or negative (an acceptor level), but not on its charges: in HSE06 it is stable at a charge of +1, −1, −2 and −3; in DD-RSH-CAM at +1, −2 and −3. A level counts here however deep it is, and needn't dope the crystal. The defect has no settled list of charges in r²SCAN. Of the levels that can be compared, (−2/−3) differs most: r²SCAN, HSE06 and DD-RSH-CAM put it 66%, 66% and 90% of the way up their gaps, and differ by 24% of the gap. Levels that aren't settled in r²SCAN are left out of this comparison, and the functionals may differ more on those. These results aren't independent: each hybrid starts from r²SCAN's structures and spins and tries no other charge, and r²SCAN takes HSE06's band edges.", "The remaining notes are on the crystal's structure and ground state.", "Another structure of this formula, one from the Materials Project in space group P4mm, lies 10 meV per atom below the crystal."]}, "run_times": {"this_property": ["Our DFT code, r²SCAN single point (10 atoms, 4×4×4 k-mesh): 6 s on 4 vCPUs (AMD EPYC).", "Our DFT code, HSE06 single point with band energies (10 atoms, 50 k-points, bands at 3 k-points): 34 s on 16 vCPUs (AMD EPYC).", "Our DFT code, r²SCAN single point with band energies (10 atoms, 5×5×5 k-mesh, bands at 4 k-points): 7 s on 4 vCPUs (AMD EPYC).", "Our DFT code, r²SCAN DFPT Γ-point phonons, permittivity and Born charges with their ground state (10 atoms, 4×4×4 k-mesh, further k-points of its own for the field's response): 17 s on 16 vCPUs (AMD EPYC).", "Our DFT code, r²SCAN DFPT Γ-point phonons with their ground state (10 atoms, 320 k-points): 36 s on 16 vCPUs (AMD EPYC).", "pydefect, finite-size charge corrections, 38 runs: 1 to 5 s each on 4 vCPUs (AMD EPYC), summing to 92 s.", "Its runs, timed or not, include those on the perfect crystal, and any on an element, but not those behind its hull of competing phases."]}}